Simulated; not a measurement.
{"formula": "Ba3MgTa2O9", "space_group": "P-3m1", "property": "the electronic and static permittivities, Born charges and optical vibrations at Γ", "method": {"name": "the dielectric response, starting from the crystal as relaxed in r²SCANh", "program": "our DFT code", "run_in": "r²SCANh", "by_quantity": ["birefringence: r²SCANh, of the electrons alone, at long wavelengths; in size", "refractive index: r²SCANh, of the electrons alone, at long wavelengths"], "in_general": "Perturbation theory gives the electronic permittivity and, except in most magnets, the Born charges. Where it can't take the ground state's functional, another stands in. Harmonic vibrations give the ions' part. Against measurements, r²SCAN's electronic permittivity was typically 5% off (HSE06's 2%), at worst 31% high or 66% low, and the top frequency 3%. Across 120 crystals, r²SCAN's static permittivity was typically 4% off below 20, and 21% above. Our DFT code gives the electrons' response and force constants. A repeat uses VASP. Our own scripts take slopes where runs give only forces or Berry phases, impose symmetry and sum rules, find the modes, and apply Gonze and Lee's formulas.", "caveats": ["Our DFT code calculated the response to a field and the vibrations at Γ by perturbation theory in r²SCANh, for the relaxed crystal. The force constants come from a coarser k-mesh than usual, and are corrected by the change that r²SCAN shows between the two. The field's k-mesh was a little too coarse. So the response is corrected by two thirds of the change that r²SCAN shows from that mesh to a converged one, since HSE06's electronic permittivity changed by about that share in our tests."]}, "structure": {"cell": {"a": 5.77, "c": 7.089}, "sites": [["Ba", "1a", 0, 0, 0], ["Ba", "2d", "1/3", "2/3", 0.3365], ["Mg", "1b", 0, 0, 0.5], ["Ta", "2d", "1/3", "2/3", 0.8231], ["O", "3e", 0.5, 0, 0], ["O", "6i", 0.172, 0.828, 0.6755]], "relaxed_in": "r²SCANh", "starting_structure": "a measured one from the Crystallography Open Database"}, "values": {"electronic_permittivity": 4.09, "static_permittivity": 26.9, "refractive_index": 2.023, "birefringence": 0.022, "lowest_optical_vibration_at_Γ_in_cm⁻¹": 101, "highest_vibration_at_Γ_without_the_longitudinal_shift_in_cm⁻¹": 825, "highest_vibration_at_Γ_with_the_longitudinal_shift_in_cm⁻¹": 826}, "notes_on_the_results": {"notes": ["Our DFT code calculated the response to a field and the vibrations at Γ by perturbation theory in r²SCANh, for the relaxed crystal. The force constants come from a coarser k-mesh than usual, and are corrected by the change that r²SCAN shows between the two. The field's k-mesh was a little too coarse. So the response is corrected by two thirds of the change that r²SCAN shows from that mesh to a converged one, since HSE06's electronic permittivity changed by about that share in our tests. Uncorrected, its mean is 4.07.", "Electronic permittivity ε∞, with the ions held: 4.12 in the plane of a and b and 4.03 along c, with a mean of 4.09. Well below the gap and above the vibrations, the mean gives a refractive index of 2.023, and the birefringence is 0.022, with the lower index for a field along c.", "Born charges in e, as means over directions: Ba1 +2.72 (principal values +2.17, +3.00 and +3.00), Ba2 +2.77, Mg +2.74, Ta +6.32, O1 −2.85 (principal values −4.86, −1.88 and −1.82), O2 −2.51 (principal values −3.54, −2.01 and −1.99).", "Static permittivity, with the ions free and the cell held: 29.3 in the plane of a and b and 22.2 along c, with a mean of 26.9. Of the 22.8 that the ions add to the mean, 11.3 comes from the vibration at 217 cm⁻¹ (kinetic energy 75% O and 24% Ta), 3.55 from that at 274 cm⁻¹ (63% O, 18% Ta and 18% Mg) and 3.45 from that at 136 cm⁻¹ (62% Ba, 23% Ta and 14% O). The lowest vibration that adds 0.1 or more is at 101 cm⁻¹ (92% Ba), and adds 0.11. The polar vibrations' mean frequency, weighted by what each adds and taken over inverse squares, is 190 cm⁻¹.", "Optical vibrations at Γ, without the longitudinal shift, run from 101 to 825 cm⁻¹, and number 42. The lowest one's kinetic energy is 92% Ba, and the highest one's 99% O. With the field that a long polar wave brings, the highest frequency in any direction is 826 cm⁻¹."]}, "run_times": {"this_calculation": ["Our DFT code, r²SCANh DFPT Γ-point phonons with their ground state (15 atoms, 18 k-points): 7.1 min on 16 vCPUs (Intel Xeon).", "Our DFT code, r²SCAN DFPT Γ-point phonons with their ground state (15 atoms, 18 k-points): 2.3 min on 4 vCPUs (AMD EPYC).", "Our DFT code, r²SCAN DFPT Γ-point phonons with their ground state (15 atoms, 4×4×4 k-mesh): 2.1 min on 16 vCPUs (AMD EPYC).", "Our DFT code, r²SCANh single point (15 atoms, 18 k-points): 15 s on 16 vCPUs (AMD EPYC).", "Our DFT code, r²SCANh DFPT permittivity and Born charges with their ground state (15 atoms, 18 k-points): 71 s on 16 vCPUs (AMD EPYC).", "Our DFT code, r²SCAN DFPT permittivity and Born charges with their ground state (15 atoms, 18 k-points): 52 s on 4 vCPUs (Intel Xeon).", "Our DFT code, r²SCAN DFPT permittivity and Born charges with their ground state (15 atoms, 4×4×4 k-mesh, 4×4×4 k-mesh for the field's response in a reduced basis): 41 s on 16 vCPUs (AMD EPYC).", "Together these used 3.2 vCPU-hours."]}}